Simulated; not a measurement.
{"formula": "AgAlSe2", "space_group": "P-4m2", "property": "effective masses", "method": {"name": "r²SCAN+rVV10 without spin–orbit coupling or phonons, as the bare bands' conductivity masses, averaged over each edge's carriers at 300 K", "program": "The DFT code and BoltzTraP2 26.3.1", "known_error": "In our tests against HSE06 with spin–orbit coupling, r²SCAN's mean masses were 8% off for the electrons of 12 semiconductors and 13% off for the holes of nine, which were mostly too light."}, "notes": ["A carrier's mass is the harmonic mean over directions.", "The distance to the next band is the least at one k-point, among the states within 0.1 eV of the edge.", "Spin–orbit coupling splits a degenerate valence top, and can make the holes' density-of-states mass lighter.", "The remaining notes are on the crystal's structure and ground state.", "r²SCAN+rVV10 puts Cu's and Ag's filled d levels too high, so such a compound's gap is typically 0.6 to 1.1 eV too narrow, and can close."], "values": {"electron_mass_mₑ": 0.17, "electron_masses_by_direction_mₑ": {"in the ab plane": 0.15, "along c": 0.21}, "electron_density_of_states_mass_mₑ": 0.16, "effective_density_of_conduction_states_at_300_K_per_cm3": 1.7e+18, "conduction_bottom_at": "Γ", "distance_to_the_next_conduction_band_eV": 1.35, "hole_mass_mₑ": 1.0, "hole_masses_by_direction_mₑ": {"in the ab plane": 1.1, "along c": 1.0}, "hole_density_of_states_mass_mₑ": 2.6, "effective_density_of_valence_states_at_300_K_per_cm3": 1.1e+20, "valence_top_at": "Γ", "distance_to_the_next_valence_band_eV": 0.0}, "structure": {"cell": {"a": 3.921, "c": 6.309}, "sites": [["Ag", "1a", 0, 0, 0], ["Al", "1c", 0.5, 0.5, 0.5], ["Se", "2g", 0, 0.5, 0.2788]], "relaxed_in": "r²SCAN+rVV10", "starting_structure": "a calculated one from the Alexandria database"}, "ground_state": {"method": "r²SCAN+rVV10", "program": "dft", "energy_above_hull_meV_per_atom": 36, "magnetic_order": "none"}, "notes_on_the_results": {"notes": ["Two bands meet at the valence top.", "The remaining notes are on the crystal's structure and ground state.", "The crystal lies 36 meV per atom above another structure of this formula, a measured one (COD 1509160) in space group I-42d."]}, "run_times": {"this_property": ["r²SCAN+rVV10 single point with band energies, 6 runs (4 atoms, 96 k-points): from 10 s (bands at 65 k-points) to 18 s (bands at 320 k-points) on 4 vCPUs (AMD EPYC), summing to 84 s.", "BoltzTraP2, band interpolation and Boltzmann transport (4 atoms, 3 bands, 632 irreducible k-points): 28 s on 4 vCPUs (Intel Xeon).", "Together these used 7.5 vCPU-minutes."]}}